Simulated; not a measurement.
{"formula": "RhGaGe", "space_group": "F-43m", "property": "Bader charges", "method": {"name": "r²SCAN, with Bader's analysis of the density", "program": "our DFT code", "known_error": "In our tests on over 100 crystals, our DFT code's and VASP's mean charges of an element differed by 0.01 e in the median, and by about 0.3 e at most, in perchlorates, where our DFT code's match a calculation with all the electrons."}, "notes": ["A Bader charge is not an oxidation state: in a salt it's usually smaller, and in an alloy it also counts how the atoms share the space.", "Our own script averages the atoms' charges, and gives any maximum of the density on a bond between two like atoms of a non-metal or metalloid to those atoms.", "Electrons between the atoms, as in an electride, count as an atom's unless the density has a maximum there."], "structure": {"cell": {"a": 5.866}, "sites": [["Rh", "4a", 0, 0, 0], ["Ga", "4c", 0.25, 0.25, 0.25], ["Ge", "4d", 0.75, 0.75, 0.75]], "relaxed_in": "r²SCAN", "starting_structure": "a calculated one from the Alexandria database"}, "values": {"mean_charges_e": {"Rh": -0.88, "Ga": 0.6, "Ge": 0.28}, "mean_basin_volumes_Å3": {"Rh": 19.3, "Ga": 14.2, "Ge": 17.0}}, "ground_state": {"method": "r²SCAN", "program": "our DFT code", "energy_above_hull_meV_per_atom": 121, "magnetic_order": "none"}, "run_times": {"this_property": ["Our DFT code, r²SCAN single point with Bader charges (3 atoms, 16×16×16 k-mesh): 14 s on 4 vCPUs (Intel Xeon)."]}}